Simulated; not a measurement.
{"formula": "Cu3MgScSe4", "space_group": "P-43m", "property": "band gap under pressure", "method": {"name": "r²SCAN, from cells of slightly less and more volume with the shape and atoms relaxed, at 0 K", "program": "dft", "known_error": "In our tests of r²SCAN on nine mostly stiff crystals without moments, the gap's dE/d ln V was on average 1.0 eV from the measured one and its dE/dP 7 meV per GPa, though a soft crystal's error per GPa can be many times that."}, "notes": ["The remaining notes are on the crystal's structure and ground state.", "r²SCAN puts Cu's and Ag's filled d levels too high, so such a compound's gap is typically 0.6 to 1.1 eV too narrow, and can close."], "values": {"gap_slope_with_pressure_meV_per_GPa": 56.0, "gap_slope_with_log_volume_eV": -3.54, "least_direct_gap_slope_with_log_volume_eV": -3.54, "hydrostatic_bulk_modulus_GPa": 63.1}, "structure": {"cell": {"a": 5.816}, "sites": [["Cu", "3c", 0, 0.5, 0.5], ["Mg", "1a", 0, 0, 0], ["Sc", "1b", 0.5, 0.5, 0.5], ["Se", "4e", 0.252, 0.252, 0.252]], "relaxed_in": "r²SCAN", "starting_structure": "a calculated one from the Alexandria database"}, "ground_state": {"method": "r²SCAN", "program": "dft", "energy_above_hull_meV_per_atom": 96, "band_gap_eV": 1.57, "magnetic_order": "none"}, "notes_on_the_results": {"notes": ["With 2% less and more volume (steps of 0.02 in ln V), and the shape and atoms relaxed, the pressure changes by +1.32 and −1.20 GPa, which is a bulk modulus of 63.1 GPa.", "The r²SCAN gap changes by +71 meV when squeezed and by −70 meV when stretched, so dE/d ln V is −3.54 eV and dE/dP is 56.0 meV per GPa.", "The gap stays direct, so the least direct gap has nearly the same slope."]}, "run_times": {"this_property": ["r²SCAN relaxation in a fixed cell, 3 runs (9 atoms, 256 k-points): from 27 s (1 step) to 47 s (3 steps) on 4 vCPUs (Intel Xeon), summing to 1.9 min.", "r²SCAN single point with band energies, 3 runs (9 atoms, 54 k-points, bands at 26 k-points): 15 to 21 s each on 4 vCPUs (Intel Xeon), summing to 52 s.", "Together these used 11 vCPU-minutes."]}}